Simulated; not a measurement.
{"formula": "Ba8As5F", "space_group": "I-4", "property": "electric field gradients and quadrupole couplings", "method": {"name": "r²SCAN+rVV10", "program": "dft", "known_error": "In our tests on 74 crystals, 83 quadrupole couplings of various elements lay typically 10% from the measured ones, and within 25% four times in five, though small ones can be far off."}, "notes": ["The gradients are for atoms at rest. Vzz is the tensor's principal value of largest size. A coupling is the size of eQVzz/h, for the isotope's tabulated quadrupole moment Q (Stone, IAEA, INDC(NDS)-0833, 2021). A site's number counts its element's sites in the structure's order.", "The remaining notes are on the crystal's structure and ground state.", "The gap in r²SCAN+rVV10 is typically 20 to 30% too narrow, by our tests."], "caution": "Some of these results are doubtful; see the notes after them.", "values": {"sites": {"Ba1": {"Vzz_1e21_V_per_m2": 11.6, "asymmetry": 0.7, "isotope": "137Ba", "quadrupole_coupling_size_MHz": 66.2, "highest_NQR_line_MHz": 35.7}, "Ba2": {"Vzz_1e21_V_per_m2": 12.0, "asymmetry": 0.33, "isotope": "137Ba", "quadrupole_coupling_size_MHz": 68.4, "highest_NQR_line_MHz": 34.8}, "As1": {"Vzz_1e21_V_per_m2": 6.25, "asymmetry": 0.0, "Vzz_axis": "along c", "isotope": "75As", "quadrupole_coupling_size_MHz": 47.0, "highest_NQR_line_MHz": 23.5}, "As2": {"Vzz_1e21_V_per_m2": -4.18, "asymmetry": 0.95, "Vzz_axis": "at 42° to its shortest bond (to Ba)", "isotope": "75As", "quadrupole_coupling_size_MHz": 31.4, "highest_NQR_line_MHz": 18.0}, "F": {"Vzz_1e21_V_per_m2": -0.25, "asymmetry": 0.0}}}, "structure": {"cell": {"a": 9.773, "c": 9.941}, "sites": [["Ba", "8g", 0.0672, 0.1889, 0.3039], ["Ba", "8g", 0.0714, 0.3142, 0.9306], ["As", "2a", 0, 0, 0], ["As", "8g", 0.1263, 0.2475, 0.621], ["F", "2c", 0, 0.5, 0.25]], "relaxed_in": "r²SCAN+rVV10", "starting_structure": "a calculated one from the Alexandria database"}, "ground_state": {"method": "r²SCAN+rVV10", "program": "dft", "energy_above_hull_meV_per_atom": 36, "magnetic_order": "none"}, "notes_on_the_results": {"notes": ["By Löwdin's projections, As1's p orbital along the axis of Vzz holds 1.30 electrons, and the two across it 1.35 each on average; As2's p orbital along the axis of Vzz holds 1.35 electrons, and the two across it 1.33 each on average. These counts move charge from anions to cations, so they compare only between sites with like neighbours, and to about 0.03 electron. In our tests an imbalance of under 0.2 electron followed the gradient poorly.", "Where the asymmetry is near 1, Vzz's sign and axis say little."]}, "run_times": {"this_property": ["r²SCAN+rVV10 single point with electric field gradients (14 atoms, 96 k-points): 24 s on 16 vCPUs (AMD EPYC).", "r²SCAN+rVV10 single point (14 atoms, 96 k-points): 18 s on 16 vCPUs (AMD EPYC).", "Together these used 11 vCPU-minutes."]}}